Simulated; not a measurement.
{"formula": "Sr5Sn2Sb", "space_group": "I4/mcm", "property": "electric field gradients and quadrupole couplings", "method": {"name": "r²SCAN", "program": "dft", "known_error": "In our tests on 74 crystals, none a known magnet or with a U, 83 quadrupole couplings lay typically 10% from the measured ones, but small ones can be far off, and in four salts with nearly degenerate d orbitals Fe's Mössbauer splittings were mostly 1.6 to 3 times too large."}, "notes": ["The gradients are for atoms at rest. Vzz is the tensor's principal value of largest size. A coupling is the size of eQVzz/h, for the isotope's tabulated quadrupole moment Q (Stone, IAEA, INDC(NDS)-0833, 2021). A site's number counts its element's sites in the structure's order.", "Spin–orbit coupling is left out, which can move the gradients at and beside Sn and Sb. In our tests it moved some heavy elements' by next to nothing, and Bi's in Bi₂Se₃ by over half.", "The gradients are those of the magnetic state, whose order, uneven filling of the orbitals or slight distortion can give a site a gradient or an asymmetry that the structure's symmetry forbids. Where it makes a site's atoms differ, the largest is given. An NQR line leaves out the hyperfine field of that order, which would split it.", "The remaining notes are on the crystal's structure and ground state.", "r²SCAN can choose the wrong magnetic order, or give one to a crystal that really has none."], "caution": "The crystal's structure or ground state is in some doubt; see the notes after the results.", "structure": {"cell": {"a": 8.632, "c": 15.901}, "sites": [["Sr", "4c", 0, 0, 0], ["Sr", "16l", 0.1699, 0.6699, 0.1448], ["Sn", "8h", 0.3779, 0.8779, 0], ["Sb", "4a", 0, 0, 0.25]], "relaxed_in": "r²SCAN", "starting_structure": "a calculated one from the Alexandria database"}, "values": {"sites": {"Sr1": {"Vzz_1e21_V_per_m2": 9.95, "asymmetry": 0.0, "isotope": "87Sr", "quadrupole_coupling_size_MHz": 73.4, "highest_NQR_line_MHz": 12.2}, "Sr2": {"Vzz_1e21_V_per_m2": 1.66, "asymmetry": 0.06, "isotope": "87Sr", "quadrupole_coupling_size_MHz": 12.2, "highest_NQR_line_MHz": 2.04}, "Sn": {"Vzz_1e21_V_per_m2": 21.4, "asymmetry": 0.27}, "Sb": {"Vzz_1e21_V_per_m2": 2.18, "asymmetry": 0.0, "Vzz_axis": "along c (towards a neighbouring Sr)", "isotope": "121Sb", "quadrupole_coupling_size_MHz": 28.7, "highest_NQR_line_MHz": 8.6}}}, "ground_state": {"method": "r²SCAN", "program": "dft", "energy_above_hull_meV_per_atom": 6, "magnetic_order": "antiferromagnetic"}, "notes_on_the_results": {"notes": ["By Löwdin's projections, Sb's p orbital along the axis of Vzz holds 1.33 electrons, and the two across it 1.35 each on average. These counts move charge from anions to cations, so they compare only between sites with like neighbours, and to about 0.03 electron. In our tests an imbalance of under 0.2 electron followed the gradient poorly.", "The remaining notes are on the crystal's structure and ground state.", "Each spin is spread over several atoms or lies between them. The spin density's absolute value adds up to 0.91 μB per formula unit, and the moments within atomic spheres, without their signs, to 0.21. The state that counts as parallel spins has a net moment of 0.98 μB per formula unit.", "The ground state's band edges weren't searched for again with spin–orbit coupling, so its gap with that may be too wide."]}, "run_times": {"this_property": ["r²SCAN single point with electric field gradients (32 atoms, 72 k-points, spin-polarised): 2.8 min on 16 vCPUs (Intel Xeon).", "r²SCAN single point (32 atoms, 72 k-points, spin-polarised): 3.8 min on 16 vCPUs (Intel Xeon).", "Together these used 1.7 vCPU-hours."]}}